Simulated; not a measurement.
{"formula": "Na6GaF12", "space_group": "R-3", "property": "Bader charges", "method": {"name": "r²SCAN, with Bader's analysis of the density", "program": "our DFT code", "known_error": "In our tests on over 100 crystals, our DFT code's and VASP's mean charges of an element differed by 0.01 e in the median, and by about 0.3 e at most, in perchlorates, where our DFT code's match a calculation with all the electrons."}, "notes": ["Sites are numbered by element in the order of the structure's list, and are given only where an element's atoms differ by 0.05 e or more.", "A Bader charge is not an oxidation state: in a salt it's usually smaller, and in an alloy it also counts how the atoms share the space.", "Our own script averages the atoms' charges, and gives any maximum of the density on a bond between two like atoms of a non-metal or metalloid to those atoms.", "The remaining notes are on the crystal's structure and ground state.", "Where the moments lie on non-metals, the gap in r²SCAN can be far narrower than a hybrid functional's.", "r²SCAN can choose the wrong magnetic order, or give one to a crystal that really has none."], "structure": {"cell": {"a": 9.693, "c": 9.13}, "sites": [["Na", "18f", 0.0564, 0.474, 0.3256], ["Ga", "3a", 0, 0, 0], ["F", "18f", 0.0419, 0.1819, 0.8883], ["F", "18f", 0.08, 0.2497, 0.3936]], "relaxed_in": "r²SCAN", "starting_structure": "a calculated one from the Alexandria database"}, "values": {"mean_charges_e": {"Na": 0.91, "Ga": 2.19, "F": -0.64}, "charges_of_unlike_sites_e": {"F1": -0.82, "F2": -0.46}, "mean_basin_volumes_Å3": {"Na": 8.1, "Ga": 6.5, "F": 15.8}}, "ground_state": {"method": "r²SCAN", "program": "our DFT code", "energy_above_hull_meV_per_atom": 31, "magnetic_order": "ferromagnetic"}, "run_times": {"this_property": ["Our DFT code, r²SCAN single point with Bader charges (19 atoms, 160 k-points, spin-polarised): 19 s on 16 vCPUs (Intel Xeon)."]}}